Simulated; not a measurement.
{"formula": "GaV4N2S", "space_group": "P-6m2", "property": "magnetocrystalline anisotropy and orbital moments", "method": {"name": "r²SCAN with spin–orbit coupling, in the projected form, by second variation, summed by tetrahedra", "program": "dft", "known_error": "On 20 ferromagnetic metals in our tests, given their measured structures and orders, it had the measured easy direction for 16 and the anisotropy constant within a factor of two for 10, but another order can reverse its sign. r²SCAN has no unique form for spins that can tilt. On 60 random magnets with small cells, in the DFT code but with smearing, older PAW data and coarser k-meshes, the spin–orbit part in its multicollinear form, which we trust less, differed from the projected form's by a median of 21%, and had the other sign for 6. In the projected form, second variation came within 10% of self-consistent runs for 56 of the 58 of those that had both."}, "notes": ["In the calculated order, spins are opposed in all of the V1–V2 pairs at 2.67 Å and in none of the V1–V1 pairs at 3.08 Å. An element's sites are numbered as they come in the structure. The real crystal's pattern can be another.", "The anisotropy is for 0 K, and includes the dipolar energy. We haven't tested the orbital moments against measurements.", "The remaining notes are on the crystal's structure and ground state.", "r²SCAN can give a metal moments that are too large, or that the real one lacks, and can choose the wrong order."], "caution": "The crystal's structure or ground state is in some doubt; see the notes after the results.", "structure": {"cell": {"a": 3.084, "c": 11.55}, "sites": [["Ga", "1a", 0, 0, 0], ["V", "2g", 0, 0, 0.3516], ["V", "2h", "1/3", "2/3", 0.1796], ["N", "2i", "2/3", "1/3", 0.2641], ["S", "1d", "1/3", "2/3", 0.5]], "relaxed_in": "r²SCAN", "starting_structure": "a calculated one from the Open Quantum Materials Database"}, "values": {"anisotropy_constant_MJ_per_m3": -0.016, "anisotropy_energy_meV_per_magnetic_atom": -0.0023, "easy_plane_at_right_angles_to": "c", "direction_is_clear_of_the_k_point_error": false, "orbital_moments_μB": {"spins along c": {"V1": -0.021, "V2": -0.012}, "spins along a": {"V1": -0.022, "V2": -0.017}}}, "ground_state": {"method": "r²SCAN", "program": "dft", "energy_above_hull_meV_per_atom": 135, "magnetic_order": "antiferromagnetic", "kind_of_order_is_decided_in_this_method": false}, "notes_on_the_results": {"notes": ["Spin–orbit coupling is added to the collinear state by second variation. In r²SCAN the spin moments within atomic spheres are V1 ±1.25, V2 ±1.09 μB.", "The spins come out lying in the plane at right angles to c. Along c they cost 0.0023 meV per magnetic atom more, so K = −0.0155 MJ/m³, to within about 0.0227 from the k-points and how they are summed. K is too near its error, so which direction is easier isn't settled.", "In meV per magnetic atom, the energy along a less that along c is made of +0.0206 from spin–orbit coupling in second variation with smearing, +0.0067 from removing the smearing and −0.0296 from the dipolar fields between the atoms (without a sample's shape). Half the change in each element's spin–orbit energy is Ga −0.0034, V +0.0189, N +0.0004, S +0.0048. That splits what two elements cause together equally between them, and would add up to the first part if second order were exact.", "Orbital moments are means over a site's atoms, projected on orthogonalised (Löwdin) atomic orbitals, in second variation, and positive where parallel to the atom's spin.", "The dipolar part is summed over the spin density of the run without spin–orbit coupling. It leaves out each atom's field on itself, taking an atom to be all the points that lie nearest to it. With touching spheres as the atoms, it would be −0.0278 meV per magnetic atom, in place of −0.0296.", "In its projected form, r²SCAN sees the spin density only along the direction that is being tested, so a tilt of the spins away from that direction has no exchange field.", "The finest k-mesh has 2,304 points. The directions' energies are summed on it by tetrahedra, which have no smearing but converge more slowly with the k-mesh. The density, the spin and orbital moments and the elements' shares have a Gaussian smearing of 0.1 eV. The PAW data and the cutoff, of 561 eV, are the defaults of the DFT code.", "The remaining notes are on the crystal's structure and ground state.", "The magnetic order is undecided, since the lowest states are too close to rank with confidence."]}, "run_times": {"this_property": ["r²SCAN single point (16 atoms, 288 k-points, spin-polarised): 38 s on 4 vCPUs (Intel Xeon).", "NumPy and SciPy, dipolar sum over the spin density: 8 s on 4 vCPUs (Intel Xeon).", "r²SCAN single point with force-theorem magnetic anisotropy, continued from the converged state, 2 runs (16 atoms, 288 k-points, spin-polarised): 2.2 min and 7.2 min (2,304-point k-mesh for the non-self-consistent bands) on 4 vCPUs (Intel Xeon).", "Together these used 41 vCPU-minutes."]}}